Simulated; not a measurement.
{"formula": "Zr8Si", "space_group": "I4/mmm", "property": "surface energy and work function", "of": {"face": "(1 1 0)", "termination": "2 Zr, with Zr at 0.08 Å beneath it as cut"}, "method": {"name": "r²SCAN on a slab", "program": "dft", "known_error": "In our r²SCAN tests, work functions were 0.2 eV too low on average and up to 0.7 (37 faces of 16 crystals), and five elements' mean surface energies within 21% of measurement; compounds' are untested."}, "notes": ["The surface stress is rough: in our test on one face of a metal, it went from 0.8 to 1.9 N/m with the mesh and the thickness.", "The cut breaks 41.5 Zr–Zr (3.16 to 3.30 Å) bonds per nm², for the two new faces together.", "The slab is bare and stoichiometric. A learned potential (PET-OMat) chose its cut and starting positions, from which r²SCAN relaxed it. A reconstruction may have been missed, and no other thickness was tried."], "structure": {"cell": {"a": 9.577, "c": 4.268}, "sites": [["Zr", "8h", 0.3422, 0.3422, 0], ["Zr", "8i", 0.3279, 0, 0], ["Si", "2a", 0, 0, 0]], "relaxed_in": "r²SCAN", "starting_structure": "a calculated one from the Alexandria database", "slab": {"atoms": 18, "thickness_A": 13.5, "surface_cell": {"a": 4.27, "b": 7.1, "gamma": 72.5}}}, "values": {"surface_energy_J_per_m2": 1.66, "work_function_eV": 4.08, "tensile_surface_stress_averaged_over_directions_N_per_m": 2.0, "outer_atoms_move_out_from_slab_middle_A": {"Zr": -0.12}}, "ground_state": {"method": "r²SCAN", "program": "dft", "energy_above_hull_meV_per_atom": 140, "magnetic_order": "none"}, "notes_on_the_results": {"notes": ["Another cut of this face gives 1.55 J/m², as the mean of its two sides."]}, "run_times": {"this_property": ["The learned potential PET-OMat, first guess at the structure, which DFT may not use (9 atoms): 7 s on 4 vCPUs (AMD EPYC).", "The learned potential PET-OMat, screening and relaxations of candidate slabs, 3 runs (at most 112 atoms): from 37 s (1 face) to 4.6 min (12 faces) on 16 vCPUs (AMD EPYC), summing to 6.0 min.", "r²SCAN relaxation in a fixed cell, 2 runs (18 atoms, 81 k-points, cell with vacuum): 1.8 min (5 steps) and 3.3 min (6 steps) on 4 vCPUs (Intel Xeon 6975P-C).", "r²SCAN relaxation in a fixed cell, 4 runs (cell with vacuum): from 44 s (27 atoms, 36 k-points, 8 steps) to 4.4 min (54 atoms, 16 k-points, 6 steps) on 16 vCPUs (Intel Xeon), summing to 9.0 min.", "r²SCAN single point, 5 runs: from 72 s (9 atoms, 1,040 k-points) to 2.9 min (18 atoms, 104 k-points, cell with vacuum) on 4 vCPUs, summing to 9.4 min.", "r²SCAN single point, 5 runs: from 50 s (27 atoms, 78 k-points, cell with vacuum) to 2.6 min (54 atoms, 36 k-points, cell with vacuum) on 16 vCPUs (Intel Xeon), summing to 7.1 min.", "Together these used 6.9 vCPU-hours.", "These runs were for 6 cuts of its faces together."]}}